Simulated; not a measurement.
{"formula": "Ca5Ni2", "space_group": "C2/c", "property": "relaxed structure and formation energy", "method": {"name": "r²SCAN", "program": "dft", "known_error": "On alloys and other crystals with few anions or none in our tests, it missed measured formation enthalpies by 0.05 eV per atom and volumes by 1.5% on average. Its competing phases and elements may have used any of our builds. Put on one zero, their energies agreed within 0.13 meV per atom in nine of ten, but about one magnetic run in fifty ended in another state."}, "notes": ["A learned potential took the relaxation's first steps, and DFT finished it. No distortion of lower symmetry was looked for, except any that an order of spins or orbitals brings, so the crystal may be unstable against one.", "The hull is built from a list of measured and predicted phases of these elements, in the same method. Most of those were relaxed by a learned potential and then loosely by DFT, which in a few left the potential's cell as it was.", "In our tests the cohesive energies of 22 transition metals missed by 0.4 eV per atom on average, and a compound carries its elements' errors in proportion.", "The states at the Fermi level are averaged over about 0.1 eV.", "A label such as Ca1 counts that element's sites, in the structure's order.", "The formation energy is relative to fcc Ca and ferromagnetic fcc Ni.", "Our list of phases has no other structure of this formula, so none was compared."], "values": {"formation_energy_eV_per_atom": -0.014, "energy_above_hull_meV_per_atom": 59, "cohesive_energy_eV_per_atom": 2.83, "band_gap_eV": 0.0, "states_at_fermi_level_per_eV_per_atom": 0.59, "unenhanced_sommerfeld_coefficient_mJ_per_K2_per_mol_of_atoms": 1.4, "density_g_per_cm3": 2.63, "volume_Å3_per_atom": 28.7, "magnetic_order": "none", "dimensions_of_bonding": 3, "is_polar": false, "nearest_neighbours_Å": {"Ca–Ni": 2.82}, "neighbours": {"Ca1": "4 Ni (2 at 2.99 and 2 at 3.06 Å) and 10 Ca at 3.49 to 3.94 Å", "Ca2": "3 Ni (1 at 2.82, 1 at 2.86 and 1 at 3.58 Å, the nearest two 140° apart) and 11 Ca at 3.60 to 4.03 Å", "Ca3": "3 Ni (1 at 2.87, 1 at 2.98 and 1 at 3.16 Å) and 9 Ca at 3.49 to 3.88 Å", "Ni": "8 Ca (7 at 2.82 to 3.16 and 1 at 3.58 Å)"}, "lowest_mixture_of_other_formulas": [{"formula": "Ca3Ni2", "space_group": "C2/m", "share_of_atoms": 0.714, "formation_energy_eV_per_atom": -0.102, "structure_is_from": "our own calculations"}, {"formula": "Ca", "share_of_atoms": 0.286}], "energy_above_that_mixture_meV_per_atom": 59}, "structure": {"cell": {"a": 16.418, "b": 6.596, "c": 7.478, "beta": 97.11}, "sites": [["Ca", "4e", 0, 0.0697, 0.25], ["Ca", "8f", 0.0921, 0.4005, 0.9145], ["Ca", "8f", 0.2144, 0.0799, 0.3205], ["Ni", "8f", 0.1125, 0.2116, 0.5842]], "relaxed_in": "r²SCAN", "before_relaxation": {"source": "a calculated one from the Open Quantum Materials Database", "space_group": "C2/c", "cell": {"a": 16.324, "b": 6.567, "c": 7.506, "beta": 97.29}, "sites": [["Ca", "4e", 0, 0.0745, 0.25], ["Ca", "8f", 0.0917, 0.3967, 0.9162], ["Ca", "8f", 0.2157, 0.0805, 0.32], ["Ni", "8f", 0.1116, 0.2092, 0.5832]]}}, "notes_on_the_results": {"notes": ["The relaxed crystal is itself among the listed phases, one built by analogy with a form of Ca₅Pd₂.", "No lower state came from starting with parallel spins."]}, "run_times": {"relaxation_and_ground_state": ["The learned potential PET-OMat, first guess at the structure, which DFT may not use (14 atoms): 9 s on 4 vCPUs (AMD EPYC).", "r²SCAN single point (14 atoms, 30 k-points, spin-polarised): 56 s on 4 vCPUs (AMD EPYC).", "r²SCAN single point, 4 runs (14 atoms): from 9 s (100 k-points, light settings) to 21 s (240 k-points) on 16 vCPUs (AMD EPYC), summing to 68 s.", "r²SCAN relaxation (14 atoms, 100 k-points, 5 steps): 14 s on 16 vCPUs (AMD EPYC).", "r²SCAN single point with band energies (14 atoms, 120 k-points, bands at 172 k-points): 24 s on 16 vCPUs (AMD EPYC).", "Together these used 33 vCPU-minutes."]}}